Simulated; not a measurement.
{"series": "Permittivity and gap: perovskite SrTiO₃ with 4 M for Ti in 8 formula units, with its cations in a quasi-random order, stress-free", "what_changes": "M", "about": "These values are gathered from the members' own records, and the series may have further members that aren't given here. A pair of members is compared in the methods that have both. The methods disagree on it if two put it in opposite orders, each by more than any stated margin, and it's otherwise too close to tell if one is within that margin. Signs are counted likewise. A percentage is null where the mean size is within the margin. Agreement between methods doesn't show that they're right.", "quantities": [{"quantity": "1000 over the mean static permittivity", "methods_and_checks": ["DFT in VASP at 0 K, in small ordered cells, from structures that the learned potential PET-MAD proposed. Each functional has its own relaxations. A ferroelectric cell's permittivity is that of one frozen domain. So a dopant or strain that makes it more polar can lower it here, and yet raise it at room temperature, by bringing the Curie point nearer. No such permittivity has a check against measurements. Of the checks against measurements that bear on such cells, r²SCAN+rVV10 passed 2 and missed 3, as the members' records say. It missed the check of changes with doping and alloying. A doped cell is one arrangement in one shape of cell, either of which can decide the sign of a change. Undoped SrTiO₃ is slightly ferroelectric here in r²SCAN+rVV10 and PBEsol, but not in the LDA, so a change that undoes this can raise its permittivity. The real crystal isn't polar even when cold, because of its ions' quantum motion, which is left out here."], "members": [{"member": "Hf", "note": "As the cell repeats, its added Hf atoms form an endless network of sites under 4 Å apart. By formal charges, its ions' shifts give a polarisation in µC/cm² of 9 in r²SCAN+rVV10, 11.9 in PBEsol and 9.8 in the LDA. Its own record lists a doubt.", "r²SCAN+rVV10": 16.6, "PBEsol": 16.7, "LDA": 13.9}, {"member": "Sn", "note": "As the cell repeats, its added Sn atoms form an endless network of sites under 4 Å apart. By formal charges, its ions' shifts give a polarisation in µC/cm² of 6 in r²SCAN+rVV10, 7.9 in PBEsol and 4.9 in the LDA. Its own record lists a doubt.", "r²SCAN+rVV10": 14.4, "PBEsol": 20.5, "LDA": 14.9}, {"member": "Zr", "note": "As the cell repeats, its added Zr atoms form an endless network of sites under 4 Å apart. By formal charges, its ions' shifts give a polarisation in µC/cm² of 11.6 in r²SCAN+rVV10, 14.8 in PBEsol and 12.8 in the LDA. Its own record lists a doubt.", "r²SCAN+rVV10": 15.7, "PBEsol": 15.4, "LDA": 15.4}], "agreement": {"margin": 0.4, "all methods": {"on_each_member's_sign": {"agree": 3, "disagree": 0}, "on_each_pair's_order": {"agree": 0, "disagree": 3}}, "PBEsol against r²SCAN+rVV10": {"on_each_member's_sign": {"agree": 3, "disagree": 0}, "on_each_pair's_order": {"agree": 1, "disagree": 2}, "mean_difference": 1.97, "mean_absolute_difference_as_percent_of_the_mean_size": 13.9, "mean_absolute_difference_in_changes_between_members_as_percent_of_their_mean_size": 290.9}, "LDA against r²SCAN+rVV10": {"on_each_member's_sign": {"agree": 3, "disagree": 0}, "on_each_pair's_order": {"agree": 1, "disagree": 2}, "mean_difference": -0.833, "mean_absolute_difference_as_percent_of_the_mean_size": 7.5, "mean_absolute_difference_in_changes_between_members_as_percent_of_their_mean_size": 145.5}}}, {"quantity": "the permittivity between fields of ±1 MV/cm along the most polarisable axis", "methods_and_checks": ["DFT in VASP at 0 K, in small ordered cells, from structures that the learned potential PET-MAD proposed. Each functional has its own relaxations. Of the checks against measurements that bear on such cells, r²SCAN+rVV10 passed none and missed 1, as the members' records say. A doped cell is one arrangement in one shape of cell, either of which can decide the sign of a change."], "members": [{"member": "Hf", "note": "As the cell repeats, its added Hf atoms form an endless network of sites under 4 Å apart. The field switches it in every functional. Its own record lists a doubt.", "r²SCAN+rVV10": 113.0, "PBEsol": 138.0, "LDA": 115.0}, {"member": "Sn", "note": "As the cell repeats, its added Sn atoms form an endless network of sites under 4 Å apart. The field switches it in r²SCAN+rVV10 and PBEsol. Its own record lists a doubt.", "r²SCAN+rVV10": 80.1, "PBEsol": 91.1, "LDA": 70.5}, {"member": "Zr", "note": "As the cell repeats, its added Zr atoms form an endless network of sites under 4 Å apart. The field switches it in every functional. Its own record lists a doubt.", "r²SCAN+rVV10": 134.0, "PBEsol": 175.0, "LDA": 133.0}], "agreement": {"margin": 4.0, "all methods": {"on_each_member's_sign": {"agree": 3, "disagree": 0}, "on_each_pair's_order": {"agree": 3, "disagree": 0}}, "PBEsol against r²SCAN+rVV10": {"on_each_member's_sign": {"agree": 3, "disagree": 0}, "on_each_pair's_order": {"agree": 3, "disagree": 0}, "mean_difference": 25.7, "mean_absolute_difference_as_percent_of_the_mean_size": 23.5, "mean_absolute_difference_in_changes_between_members_as_percent_of_their_mean_size": 55.7}, "LDA against r²SCAN+rVV10": {"on_each_member's_sign": {"agree": 3, "disagree": 0}, "on_each_pair's_order": {"agree": 3, "disagree": 0}, "mean_difference": -2.87, "mean_absolute_difference_as_percent_of_the_mean_size": 3.9, "mean_absolute_difference_in_changes_between_members_as_percent_of_their_mean_size": 21.5}}}, {"quantity": "the gap, in eV", "methods_and_checks": ["DFT in VASP at 0 K, in small ordered cells, from structures that the learned potential PET-MAD proposed. Each functional has its own relaxations, but for the hybrids and any G₀W₀, which are on the r²SCAN+rVV10 structures. Of the checks against measurements that bear on such cells, HSE06 passed 1 and missed none, as the members' records say. A doped cell is one arrangement in one shape of cell, either of which can decide the sign of a change."], "members": [{"member": "Hf", "note": "As the cell repeats, its added Hf atoms form an endless network of sites under 4 Å apart. Its own record lists a doubt.", "r²SCAN+rVV10": 2.98, "PBEsol": 2.62, "LDA": 2.53, "HSE06": 4.13, "dielectric-dependent hybrid": 4.37}, {"member": "Sn", "note": "As the cell repeats, its added Sn atoms form an endless network of sites under 4 Å apart. Its own record lists a doubt.", "r²SCAN+rVV10": 3.13, "PBEsol": 2.76, "LDA": 2.76, "HSE06": 4.33, "dielectric-dependent hybrid": 4.61}, {"member": "Zr", "note": "As the cell repeats, its added Zr atoms form an endless network of sites under 4 Å apart. Its own record lists a doubt.", "r²SCAN+rVV10": 3.01, "PBEsol": 2.64, "LDA": 2.56, "HSE06": 4.15, "dielectric-dependent hybrid": 4.36}], "agreement": {"margin": 0.02, "all methods": {"on_each_member's_sign": {"agree": 3, "disagree": 0}, "on_each_pair's_order": {"agree": 2, "disagree": 0, "too_close_to_tell": 1}}, "PBEsol against r²SCAN+rVV10": {"on_each_member's_sign": {"agree": 3, "disagree": 0}, "on_each_pair's_order": {"agree": 2, "disagree": 0, "too_close_to_tell": 1}, "mean_difference": -0.367, "mean_absolute_difference_as_percent_of_the_mean_size": 12.1, "mean_absolute_difference_in_changes_between_members_as_percent_of_their_mean_size": 6.7}, "LDA against r²SCAN+rVV10": {"on_each_member's_sign": {"agree": 3, "disagree": 0}, "on_each_pair's_order": {"agree": 3, "disagree": 0}, "mean_difference": -0.423, "mean_absolute_difference_as_percent_of_the_mean_size": 13.9, "mean_absolute_difference_in_changes_between_members_as_percent_of_their_mean_size": 53.3}, "HSE06 against r²SCAN+rVV10": {"on_each_member's_sign": {"agree": 3, "disagree": 0}, "on_each_pair's_order": {"agree": 2, "disagree": 0, "too_close_to_tell": 1}, "mean_difference": 1.16, "mean_absolute_difference_as_percent_of_the_mean_size": 38.3, "mean_absolute_difference_in_changes_between_members_as_percent_of_their_mean_size": 40.0}, "dielectric-dependent hybrid against r²SCAN+rVV10": {"on_each_member's_sign": {"agree": 3, "disagree": 0}, "on_each_pair's_order": {"agree": 2, "disagree": 0, "too_close_to_tell": 1}, "mean_difference": 1.41, "mean_absolute_difference_as_percent_of_the_mean_size": 46.3, "mean_absolute_difference_in_changes_between_members_as_percent_of_their_mean_size": 86.7}}}]}